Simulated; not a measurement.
{"formula": "PtAlTe4", "space_group": "C2/m", "property": "one free layer's structure and bands, and the energy to peel it off the crystal", "method": {"name": "r²SCAN+rVV10", "program": "dft", "known_error": "In our tests its exfoliation energies lay within the wide scatter of measurements for three crystals and 35% under the one measurement for a fourth, and of gapless layers only graphene has been compared, whose work function it put 0.3 eV too low."}, "notes": ["Energies are for each Å² that the layer has in the crystal.", "The layer's values leave out spin–orbit coupling.", "The shortest contact between the crystal's layers is Te–Te.", "The layer was relaxed with about 14 Å of vacuum between its images, keeping its symmetry, and wasn't tested for distortions or unstable vibrations. Its cell is converged to about 0.3% by its stress, with any steps made between relaxations in fixed cells.", "The space group and the ground state are the bulk crystal's, as are the sizes of the errors in the later notes, though their warnings about the method hold for the layer too."], "caution": "Some of these results are doubtful; see the notes after them.", "structure": {"free_layer": {"layer_group_in_its_standard_setting": "p2/m11", "cell": {"a": 3.7, "b": 6.853, "gamma": 90.0}, "columns": ["element", "x", "y", "height_Å"], "atoms": [["Pt", 0.0, 0.0, 0.0], ["Al", 0.5, 0.5, 0.0], ["Te", 0.0, 0.6906, -1.648], ["Te", 0.5, 0.1726, -1.532], ["Te", 0.5, 0.8274, 1.532], ["Te", 0.0, 0.3094, 1.648]], "relaxed_in": "r²SCAN+rVV10"}, "bulk_crystal": {"cell": {"a": 13.124, "b": 4.047, "c": 6.921, "beta": 121.4}, "sites": [["Pt", "2a", 0, 0, 0], ["Al", "2d", 0, 0.5, 0.5], ["Te", "4i", 0.1316, 0, 0.4565], ["Te", "4i", 0.3732, 0, 0.0332]], "relaxed_in": "r²SCAN+rVV10", "starting_structure": "a calculated one from the Alexandria database"}}, "values": {"exfoliation_energy_meV_per_Å2": 26.7, "exfoliation_energy_meV_per_atom": 125, "exfoliation_energy_without_relaxing_the_layer_meV_per_Å2": 39.7, "exfoliation_energy_from_a_better_stacking_meV_per_Å2": 29.2, "layer_band_gap_eV": 0.0, "layer_states_at_fermi_level_per_eV_per_atom": 0.28, "layer_work_function_eV": 5.27, "layer_magnetic_order": "none", "layer_thickness_between_outermost_nuclei_Å": 3.3, "layer_strain_when_freed_percent": {"least": -8.6, "greatest": -1.0}, "layer_spacing_in_the_crystal_Å": 5.6, "shortest_contact_between_layers_Å": 3.49}, "ground_state": {"method": "r²SCAN+rVV10", "program": "dft", "energy_above_hull_meV_per_atom": 49, "magnetic_order": "none"}, "notes_on_the_results": {"notes": ["By an estimate from runs of rigid layers, the crystal would gain 2.4 meV/Å² by sliding its layers to another stacking."]}, "run_times": {"this_property": ["r²SCAN+rVV10 single point, 12 runs (6 atoms): from 16 s (112 k-points, spin-polarised, cell with vacuum) to 32 s (1,344 k-points) on 16 vCPUs (AMD EPYC), summing to 4.5 min.", "r²SCAN+rVV10 single point, 2 runs (6 atoms, cell with vacuum): 24 s (112 k-points) and 24 s (120 k-points) on 4 vCPUs (AMD EPYC).", "r²SCAN+rVV10 relaxation in a fixed cell, 10 runs (6 atoms, 112 k-points, cell with vacuum): from 9 s (4 steps) to 37 s (spin-polarised, 7 steps) on 16 vCPUs (AMD EPYC), summing to 2.9 min.", "r²SCAN+rVV10 single point with band energies (6 atoms, 120 k-points, bands at 176 k-points, cell with vacuum): 18 s on 16 vCPUs (AMD EPYC).", "Together these used 2.1 vCPU-hours."]}}